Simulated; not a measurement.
{"formula": "Bi2WO6", "space_group": "Aea2", "property": "large polarons", "method": {"name": "r²SCAN, by Fröhlich's model and Feynman's solution of it, from the band masses, the Born charges and the vibrations at Γ", "program": "dft", "known_error": "In our tests on six simple semiconductors and halides, the electrons' coupling lay within 20% of the value that follows from measurements in five (listed by Devreese, arXiv:cond-mat/0004497) and was half of it in CuCl (whose measured phonon we took from memory), and holes, edges of d or f bands and compounds of Pb, Bi or Po weren't tested."}, "notes": ["Spin–orbit coupling is left out. Where the edge is made of the p, d or f levels of Bi or W, it can change a mass severalfold, and the other values change with the mass.", "Masses are in electron masses, at the polar phonons' energy from each band edge, and α is the Fröhlich coupling. The model leaves out short-range forces, which can trap a carrier whatever its α.", "Here k is in the reciprocal vectors of the cell that is given."], "caution": "Some of these results are doubtful; see the notes after them.", "structure": {"cell": {"a": 5.496, "b": 16.562, "c": 5.518}, "sites": [["Bi", "8b", 0.0246, 0.1733, 0], ["W", "4a", 0, 0, 0.463], ["O", "8b", 0.0774, 0.1071, 0.3889], ["O", "8b", 0.2341, 0.2494, 0.7131], ["O", "8b", 0.2434, 0.4795, 0.1703]], "relaxed_in": "r²SCAN", "starting_structure": "a calculated one from the Materials Project"}, "values": {"electron_frohlich_coupling": null, "electron_polaron_binding_meV": null, "electron_polaron_mass_m_e": null, "hole_frohlich_coupling": null, "hole_polaron_binding_meV": null, "hole_polaron_mass_m_e": null, "mean_longitudinal_polar_phonon_meV": null}, "ground_state": {"method": "r²SCAN", "program": "dft", "energy_above_hull_meV_per_atom": 0, "magnetic_order": "none"}, "notes_on_the_results": {"notes": ["A vibration at Γ is imaginary, at 33i cm⁻¹, so the crystal would distort. That vibration's kinetic energy is 94% O.", "ε∞ is 5.66. What follows is for the undistorted crystal, and leaves out any vibration that stays imaginary with the long wave's own field. By the others, 1/ε∞ − 1/ε₀, as a mean over directions, is 0.151. The longitudinal polar modes that screen most lie between 13 and 103 meV. One mean stands for them only roughly. Of all this, only ε∞ counts as a value.", "Electrons, at the zone-boundary point k = (0, 1, 0): the conductivity mass is 1.6, and α uses ⟨√m⟩² = 2.7. Summed over the polar modes, α is 4.18, and with a mean phonon of 54 meV the length √(ħ/2mω) is 5.1 Å. The polaron is bound by 241 meV, and its mass is 7.2. With the band's anisotropy, the coupling is taken to add to the polaron's mass as α = 5.25 would in a round band. By direction and band, the masses run from about 0.82 to 28 or more, so one mass stands for them only roughly. So heavy a carrier, with so short a length, may really be a small polaron, which this model doesn't describe. None of these numbers for the electrons counts as a value, since the crystal would distort.", "Holes, at the zone-boundary point k = (0, 1, 0): the conductivity mass is 3.8, and α uses ⟨√m⟩² = 4.1. Summed over the polar modes, α is 5.17, and with a mean phonon of 54 meV the length √(ħ/2mω) is 4.1 Å. The polaron is bound by 303 meV, and its mass is 21. With the band's anisotropy, the coupling is taken to add to the polaron's mass as α = 5.64 would in a round band. The polaron's mass is unsure, since at so strong a coupling it rises steeply with any error in α, and the carrier may trap itself. None of these numbers for the holes counts as a value, since the crystal would distort.", "The remaining notes are on the crystal's structure and ground state.", "Without spin–orbit coupling, a wide gap in r²SCAN of an oxide of Bi is typically within about 10% of the measured edge of absorption."]}, "run_times": {"this_property": ["r²SCAN DFPT Γ-point phonons, permittivity and Born charges with their ground state (18 atoms, 75 k-points, 144-point k-mesh for the field's response in a reduced basis): 8.1 min on 16 vCPUs (AMD EPYC).", "r²SCAN single point with band energies (18 atoms, 36 k-points, bands at 56 k-points): 12 s on 16 vCPUs (AMD EPYC).", "Together these used 2.2 vCPU-hours."]}}